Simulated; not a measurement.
{"formula": "ZnO", "space_group": "P3m1", "property": "piezoelectric response", "method": {"name": "r²SCAN, from the Berry phases and stresses of strained cells, the Born charges and the vibrations at Γ, at 0 K", "program": "dft", "known_error": "In our tests of r²SCAN on three crystals like wurtzite, d₃₃ was 2 to 20% from the measured one, and a soft crystal's coefficients, or those whose electrons' and atoms' parts largely cancel, can be much further off."}, "notes": ["The coefficients are the independent ones of one domain, in Voigt's notation, with x along a and y in the plane of a and b. e is for a held strain, and d for a free crystal. Both change sign in the inverted crystal.", "The remaining notes are on the crystal's structure and ground state.", "The gap of an oxide of Zn, Cd, In or tetravalent Sn in r²SCAN is often half the real one."], "caution": "The crystal's structure or ground state is in some doubt; see the notes after the results.", "structure": {"cell": {"a": 3.225, "c": 13.102}, "sites": [["Zn", "1a", 0, 0, 0], ["Zn", "1a", 0, 0, 0.3995], ["Zn", "1b", "1/3", "2/3", 0.1998], ["Zn", "1b", "1/3", "2/3", 0.5996], ["Zn", "1c", "2/3", "1/3", 0.7998], ["O", "1a", 0, 0, 0.2491], ["O", "1a", 0, 0, 0.8492], ["O", "1b", "1/3", "2/3", 0.0494], ["O", "1b", "1/3", "2/3", 0.4488], ["O", "1c", "2/3", "1/3", 0.649]], "relaxed_in": "r²SCAN", "starting_structure": "a calculated one from the Open Quantum Materials Database"}, "values": {"largest_longitudinal_e_C_per_m2": 1.1, "largest_longitudinal_d_pC_per_N": 8.8, "largest_shear_d_pC_per_N": 14.2, "size_of_hydrostatic_d_pC_per_N": 0.0, "largest_longitudinal_g_mV_m_per_N": 90.2, "largest_thickness_coupling_k2_percent": 5.8, "largest_shear_thickness_coupling_k2_percent": 12.7, "largest_clamped_film_e31f_C_per_m2": 1.07, "largest_harvesting_figure_GPa": 12.8, "e_C_per_m2": {"e15": 0.5, "e22": 0.43, "e31": 0.55, "e33": -1.1}, "d_pC_per_N": {"d15": 11.5, "d22": 3.1, "d31": 4.4, "d33": -8.8}, "elastic_constants_GPa": {"C11": 215, "C12": 128, "C13": 109, "C33": 233, "C44": 36.0, "C14": -13.8}}, "ground_state": {"method": "r²SCAN", "program": "dft", "energy_above_hull_meV_per_atom": 6, "magnetic_order": "none"}, "notes_on_the_results": {"notes": ["The longitudinal e is largest in size along c, at −1.10 C/m². Of that, +0.76 comes from the electrons with the atoms held, and −1.86 from the atoms' shifts, which follow the vibration at 385 cm⁻¹ (80% O and 20% Zn, by kinetic energy).", "A plate's most nearly longitudinal thickness vibration has a coupling k² of up to 5.8%, with the plate's normal along c. Along it, the static permittivity with the cell held is 9.4, and the stiffness against stretching is 233 GPa. A shear thickness vibration's k² is up to 12.7%, with the normal along (x, y, z) = (0.00, 0.57, 0.82). Its motion is along (x, y, z) = (0.00, 0.84, −0.54), with an e of 0.84 C/m² in size and a stiffness at zero field of 59.4 GPa. The static permittivity along that normal is 9.3.", "In a film that its substrate holds in the plane, the transverse coefficient e₃₁,f, which is the charge on its faces for a stretch in the plane, is up to 1.07 C/m² in size, with the film's normal along c. With that normal, e₃₁,f is +1.06 C/m² for any stretch in the plane. Of the +1.06, −0.74 comes from the electrons with the atoms held, and +1.80 from the atoms' shifts, which follow the vibration at 385 cm⁻¹ (80% O and 20% Zn, by kinetic energy). The harvesting figure e₃₁,f²/ε is up to 12.8 GPa, with the normal along any direction 1° from c, where the film's relative permittivity is 10.0.", "In size, the largest longitudinal d is 8.8 pC/N, along c. The largest voltage coefficient g of a plate with electrodes on its faces, which is d over the free crystal's permittivity, both along its normal, is 90.2 mV m/N, along c. The largest shear coefficient of any cut is 14.2 pC/N in size, with the field along (x, y, z) = (0.00, 0.53, 0.85), and the shear in a plane that contains the field. The hydrostatic coefficient, which is the polarisation that an equal pressure on all sides gives, is 0.0 pC/N in size. For a field along the polar axis, in whichever sense gives the larger result, the least of the three principal strain coefficients is −4.4 pC/N.", "The remaining notes are on the crystal's structure and ground state.", "The crystal lies 6 meV per atom above another structure of this formula, a measured one (COD 2300450) in space group P6_3mc."]}, "run_times": {"this_property": ["r²SCAN DFPT Γ-point phonons, permittivity and Born charges with their ground state (10 atoms, 225 k-points, 441-point k-mesh for the density and further k-points of its own for the field's response): 90 s on 16 vCPUs (AMD EPYC).", "r²SCAN single point with Berry-phase polarisation, 5 runs (10 atoms, 300 k-points): 13 to 24 s each on 4 vCPUs (AMD EPYC), summing to 1.8 min.", "Together these used 31 vCPU-minutes."]}}